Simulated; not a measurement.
{"formula": "Li3Pa3VSe8", "space_group": "R-3m", "property": "magnetic ground state among collinear orders", "method": {"name": "r²SCAN", "program": "dft", "known_error": "On compounds of Ce, Yb and the actinides in our tests, it told rightly whether a magnet has a net moment or is an antiferromagnet in 29 of 41, and gave moments to 30 of 43 that have no magnetic order. Its competing phases and elements may have used any of our builds. Put on one zero, their energies agreed within 0.13 meV per atom in nine of ten, but about one magnetic run in fifty ended in another state."}, "notes": ["The moments are spins alone, and a site's is that within a sphere whose radius is about 0.4 of its atom's shortest bond.", "A label such as Se2 counts that element's sites, in the structure's order.", "The values with spin–orbit coupling rest on a further run, with no atom moved and the spins started along c. All the others leave it out.", "The polarisation is averaged over about 0.1 eV.", "Few compounds of Pa have been made, so a missing competing phase is likelier than usual.", "A partly filled 5f shell has several states in r²SCAN, and a calculation can end in one that is up to 0.1 eV per atom above the lowest, with another gap and another ranking of the magnetic orders.", "The moments on protactinium are the spins alone, without the orbital moment, which opposes the spin and is usually as large or larger. The real moments on protactinium, and their order, may be quite different, or they may vanish.", "Without a U, r²SCAN can turn an insulating sulfide or selenide with moments into a metal, as r²SCAN did GaV₄S₈ in our tests, though most such metals had no gap in HSE06 either.", "r²SCAN can give a metal moments that are too large, or that the real one lacks, and can choose the wrong order."], "caution": "Some of these results are doubtful; see the notes after them.", "structure": {"cell": {"a": 8.02, "c": 19.72}, "sites": [["Li", "9d", 0.5, 0, 0.5], ["Pa", "9e", 0.5, 0, 0], ["V", "3a", 0, 0, 0], ["Se", "6c", 0, 0, 0.2458], ["Se", "18h", 0.1572, 0.8428, 0.0812]], "relaxed_in": "r²SCAN", "starting_structure": "a calculated one from the Alexandria database"}, "values": {"magnetic_order": "ferromagnetic", "kind_of_order_is_decided_in_this_method": false, "net_moment_μB_per_formula_unit": 7.0, "magnetisation_T": 0.22, "site_moments_μB": {"Pa": 1.14, "V": 2.42, "Se2": -0.04}, "spin_polarisation_at_fermi_level_percent": 100, "whole_band_gap_of_the_insulating_spin_eV": 2.28, "with_spin_orbit": {"sizes_of_spin_moments_μB": {"Pa": 1.05, "V": 2.42}, "net_spin_moment_μB_per_formula_unit": 6.81}, "without_it_on_the_same_k_points": {"sizes_of_spin_moments_μB": {"Pa": 1.14, "V": 2.42}, "net_spin_moment_μB_per_formula_unit": 7.0}, "list_of_orders": [{"order": "parallel spins", "energy_meV_per_magnetic_atom": 0}, {"order": "spins opposed in none of the Pa–Pa pairs at 4.01 Å, none of the Pa–V pairs at 4.01 Å and half of the Pa–Pa pairs at 6.97 Å", "energy_meV_per_magnetic_atom": 2.1}, {"order": "spins opposed in none of the Pa–Pa pairs at 4.01 Å, none of the Pa–V pairs at 4.01 Å and all of the Pa–Pa pairs at 6.97 Å", "energy_meV_per_magnetic_atom": 4.5}, {"order": "Pa opposed to V (spins opposed in none of the Pa–Pa pairs at 4.01 Å, all of the Pa–V pairs at 4.01 Å and none of the Pa–Pa pairs at 6.97 Å)", "energy_meV_per_magnetic_atom": 10.9}]}, "ground_state": {"method": "r²SCAN", "program": "dft", "energy_above_hull_meV_per_atom": 38}, "notes_on_the_results": {"notes": ["By their coarse meshes of k-points, the list's energies can be several meV off.", "The magnetic order is undecided, since the lowest states are too close to rank with confidence. One of them has opposed spins and no net moment, and the values are for another.", "This is the lowest state found from nine collinear starts. The list's distances and energies, per Pa or V atom, are from rougher runs with fewer k-points, on the structure relaxed from parallel spins. With the full k-points, and relaxed only where that promised a gain, the best other state of short period (spins opposed in none of the Pa–Pa pairs at 4.01 Å, none of Pa–V at 4.01 Å and all of Pa–Pa at 6.97 Å) lies 3.8 meV per Pa or V atom higher. An order that turns over less often, as with two layers up and two down, or unevenly, as with one spin in four, lies closer to parallel spins, at +1.9 meV per Pa or V atom with the full k-points, but isn't counted as the best other state. The list leaves out further states, from +16.7 up.", "It is a half-metal, with its gap in the minority spin. r²SCAN puts the filled 5f levels of protactinium too high and the empty ones too low, which can close a gap, and then makes its magnetic order and spin polarisation unreliable.", "Spin–orbit coupling takes the ground state's density of states at the Fermi level from 0.49 to 0.68 per eV per atom. So large a change may come from a sharp peak, and is then unreliable."]}}